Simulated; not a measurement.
{"film": "amorphous SiO₂ with one OH group to six Si", "gas": "Cl₂", "method": "Plane-wave PAW DFT in VASP 6.6.1, at Γ, in fixed periodic cells with one neutral molecule or atom of the gas. The learned potential PET-MAD-S 1.6, with D3, proposed the sites and paths, and chose the optimiser's steps. Any structure here was then relaxed on r²SCAN+rVV10's own forces, with a cutoff of 400 eV and VASP's standard PAW datasets for most non-metals. Those settings also gave the vibrations, and leave multiple bonds such as N₂'s about 1% too long. Energies are single points at those structures, with more accurate datasets and a cutoff of 600 eV, in r²SCAN+rVV10, rev-vdW-DF2, PBE0-D3(BJ) and r²SCAN. The last lacks long-range dispersion, and any of them may prefer another site or path than the first's. Spin is assumed to be absent. Energies have no zero-point or thermal term, unless they say so.", "cells": "The film is modelled by 5 periodic cells, with no surface, which were chosen from 12 for a low energy and a wide gap. Each was built from chosen groups, with no dangling bond, by Wooten, Winer and Weaire's bond switching on our own rough springs, at a chosen 2.15 g/cm³, so its chemistry is assumed, and a deposited film has more defects. The learned potential PET-MAD-S 1.6 then relaxed each, with or without a brief anneal, and kept whichever of 60 or more local disturbances lowered it, and r²SCAN+rVV10 relaxed it to zero stress. This case tried 5 of them, with their atoms relaxed again in VASP.", "check_against_measurements": "This case has no verdict of its own. r²SCAN+rVV10's medians, with zero-point energy, were compared with measurements by marks that were set beforehand. For He, Ne, H₂, O₂, Ar and N₂ in plain, melt-quenched amorphous SiO₂ they're 0.07 eV from silica glass's heats of solution on average, and five bind too strongly. That passes the mark of 0.1 eV, but is 64% of their mean size, so it shows little more than that they're small. SiO₂ of ordinary density that was built by bond switching does the same.", "known_errors": "These are in r²SCAN+rVV10, with percentages of the values' mean size. A case's cells scatter by 0.12 eV (33%) on average, as a standard deviation, so a median of five is itself rough. In cells of 22 films, nearly all of light elements, eight k-points, relaxing at the final settings, or single points in a second code (our DFT code) each moved the value by at most 0.006 eV (under 2%) on average, as did eight copies of the cell with one molecule, in the learned potential. A harder search from another seed found a site more than 0.05 eV lower in 1 of 30 cells, by 0.38 eV (57% of that one).", "film_alone": {"atoms_in_a_cell": {"Si": 36, "O": 75, "H": 6}, "density_g_per_cm3": 2.19, "median_gap_at_Γ_eV": {"r²SCAN+rVV10": 6.13, "rev-vdW-DF2": 5.36, "PBE0-D3(BJ)": 8.2, "r²SCAN": 6.26}}, "definitions": "A cell's energy of solution is that of moving one molecule or atom from the vacuum to the lowest site found in that cell, and is negative where it binds. The gas has to stay whole, with no new covalent bond, though it may bind to a metal's ion, and H₂O, NH₃, HF and H₂ to any cation. The potential relaxed it from dozens of starts in each cell, and r²SCAN+rVV10 from the lowest few of those. A real film also has rare sites that cells so small lack, which could hold the first of a gas more tightly. The gas's vibrations are harmonic, with the film held. One whose force constant is negative or under 0.05 eV/Å² is listed as soft, and is raised to that wherever it's used. The film's strain energy is that of its atoms as they stand, with the gas taken away, minus the relaxed film's. Two of the film's atoms count as bonded up to 0.33 Å beyond their covalent radii's sum, but not a metal to a metal, Si or Ge, nor two cations that only share an edge. A bond is listed as broken or made only if their distance also changes by more than 0.5 Å.", "cells_with_a_value": 5, "free_gas_in_r²SCAN+rVV10": {"bonds_Å": [1.98], "wavenumbers_per_cm": [560]}, "median_energy_of_solution_eV": {"r²SCAN+rVV10": -0.57, "rev-vdW-DF2": -0.49, "PBE0-D3(BJ)": -0.49, "r²SCAN": -0.15}, "methods_with_dispersion_agree": {"on_the_sign": true, "spread_eV": 0.08, "as_a_percent_of_r²SCAN+rVV10's": 14}, "r²SCAN+rVV10's_median_with_the_gas's_zero-point_energy_eV": -0.54, "by_cell": {"cell 1": {"energy_above_the_free_gas_eV": {"r²SCAN+rVV10": -0.57, "rev-vdW-DF2": -0.49, "PBE0-D3(BJ)": -0.49, "r²SCAN": -0.15}, "r²SCAN+rVV10": {"zero-point_energy_above_the_free_gas's_eV": 0.03, "gas's_wavenumbers_per_cm": [60, 70, 90, 110, 120, 540], "gas's_bonds_Å": [1.985], "nearest_contacts_Å": "Cl···O 2.66, Cl···O 2.85, Cl···O 3.20, Cl···O 3.22, Cl···O 3.34, Cl···Si 3.35", "gas's_Bader_charge": -0.01, "from_its_centre_to_the_untouched_film's_nearest_atom_Å": 3.11, "film's_largest_move_Å": "O 0.12", "film's_strain_energy_eV": 0.04, "film's_bonds_changed": "none", "gas's_atoms_from_its_centre_Å": "Cl -0.71 -0.58 -0.38; Cl 0.71 0.58 0.38", "film's_atoms_within_4_Å_of_that_centre": "O -1.98 2.07 1.24; O 0.94 0.67 -3.01; O 2.25 -1.43 -2.07; O 0.41 -2.39 2.67; O -2.31 -1.84 -2.10; O -1.48 1.82 -2.77; O 2.73 -1.04 2.31; O 3.38 1.26 1.10; Si -0.47 0.97 -3.68; O -3.37 1.73 -1.01; Si 2.17 -0.35 -3.28; Si -3.44 1.86 0.57"}}, "cell 2": {"energy_above_the_free_gas_eV": {"r²SCAN+rVV10": -0.62, "rev-vdW-DF2": -0.57, "PBE0-D3(BJ)": -0.54, "r²SCAN": -0.2}, "r²SCAN+rVV10": {"zero-point_energy_above_the_free_gas's_eV": 0.03, "gas's_wavenumbers_per_cm": [50, 70, 90, 120, 140, 510], "gas's_bonds_Å": [2.001], "nearest_contacts_Å": "Cl···H 2.29, Cl···O 2.63, Cl···H 2.99, Cl···O 3.06, Cl···O 3.09, Cl···O 3.12", "gas's_Bader_charge": -0.02, "from_its_centre_to_the_untouched_film's_nearest_atom_Å": 3.03, "film's_largest_move_Å": "H 1.15", "film's_strain_energy_eV": 0.1, "film's_bonds_changed": "none", "gas's_atoms_from_its_centre_Å": "Cl -0.43 -0.74 0.53; Cl 0.43 0.73 -0.53", "film's_atoms_within_4_Å_of_that_centre": "H 0.92 -2.50 -0.01; O 0.20 2.13 2.22; O 2.51 0.93 2.22; O 1.34 -3.25 -0.46; O 1.81 2.75 -1.52; O 1.44 -0.17 -3.34; Si 1.35 1.55 3.18; Si -1.25 2.81 2.30; O -3.05 -0.80 2.23; O -1.59 3.42 0.85; H 2.67 2.62 -1.10; O -2.42 1.75 2.59; O -3.45 1.90 -0.38"}}, "cell 3": {"energy_above_the_free_gas_eV": {"r²SCAN+rVV10": -0.36, "rev-vdW-DF2": -0.25, "PBE0-D3(BJ)": -0.27, "r²SCAN": 0.11}, "r²SCAN+rVV10": {"zero-point_energy_above_the_free_gas's_eV": 0.03, "gas's_wavenumbers_per_cm": [60, 80, 90, 130, 160, 550], "gas's_bonds_Å": [1.977], "nearest_contacts_Å": "Cl···O 2.91, Cl···O 2.93, Cl···O 3.03, Cl···O 3.13, Cl···O 3.14, Cl···O 3.14", "gas's_Bader_charge": 0.01, "from_its_centre_to_the_untouched_film's_nearest_atom_Å": 2.95, "film's_largest_move_Å": "H 0.95", "film's_strain_energy_eV": 0.09, "film's_bonds_changed": "none", "gas's_atoms_from_its_centre_Å": "Cl -0.88 0.45 0.04; Cl 0.88 -0.45 -0.04", "film's_atoms_within_4_Å_of_that_centre": "O 0.59 1.54 -2.51; O -0.97 0.93 2.91; O 0.25 -1.49 2.93; O 1.84 2.08 1.89; O -1.56 0.03 -3.00; O -2.55 -1.89 -1.46; O 2.14 2.75 -0.69; Si -0.82 1.45 -3.30; Si -0.90 -0.55 3.55; Si -2.88 -0.55 -2.28; O -2.28 -2.76 1.00; Si 2.03 2.20 -2.22; Si 1.68 3.25 0.78; O -3.49 0.59 -1.29; O 2.39 -1.34 -2.63; O 0.15 3.79 0.65; Si 1.85 -1.72 2.94; O 2.52 -0.26 2.97; O 1.32 -3.46 -1.34; O 2.42 -2.60 1.71; O 3.84 -0.66 -0.61"}}, "cell 4": {"energy_above_the_free_gas_eV": {"r²SCAN+rVV10": -0.6, "rev-vdW-DF2": -0.56, "PBE0-D3(BJ)": -0.58, "r²SCAN": -0.21}, "r²SCAN+rVV10": {"zero-point_energy_above_the_free_gas's_eV": 0.02, "gas's_wavenumbers_per_cm": [20, 40, 50, 50, 100, 550], "gas's_bonds_Å": [1.985], "nearest_contacts_Å": "Cl···H 2.95, Cl···O 3.20, Cl···O 3.23, Cl···O 3.25, Cl···O 3.29, Cl···O 3.31", "gas's_Bader_charge": 0.01, "from_its_centre_to_the_untouched_film's_nearest_atom_Å": 3.23, "film's_largest_move_Å": "O 0.10", "film's_strain_energy_eV": 0.01, "film's_bonds_changed": "none", "gas's_atoms_from_its_centre_Å": "Cl 0.18 -0.94 0.26; Cl -0.18 0.94 -0.26", "film's_atoms_within_4_Å_of_that_centre": "O -2.30 0.82 2.25; O -1.17 -1.27 -2.97; H -2.61 1.13 -1.94; O -3.52 0.24 -0.07; O 0.11 1.44 3.27; O 2.43 2.54 -1.18; O 3.74 0.29 -0.73; Si -3.47 1.24 1.19; O -2.32 1.68 -2.67; O 1.27 -2.30 -2.96; Si -1.46 1.79 3.26"}}, "cell 5": {"energy_above_the_free_gas_eV": {"r²SCAN+rVV10": -0.45, "rev-vdW-DF2": -0.34, "PBE0-D3(BJ)": -0.32, "r²SCAN": -0.01}, "r²SCAN+rVV10": {"zero-point_energy_above_the_free_gas's_eV": 0.03, "gas's_wavenumbers_per_cm": [50, 100, 110, 140, 160, 510], "gas's_bonds_Å": [1.998], "nearest_contacts_Å": "Cl···O 2.58, Cl···H 2.70, Cl···O 3.04, Cl···O 3.11, Cl···O 3.11, Cl···O 3.16", "gas's_Bader_charge": -0.04, "from_its_centre_to_the_untouched_film's_nearest_atom_Å": 2.83, "film's_largest_move_Å": "H 0.17", "film's_strain_energy_eV": 0.09, "film's_bonds_changed": "none", "gas's_atoms_from_its_centre_Å": "Cl 0.57 -0.62 -0.54; Cl -0.57 0.62 0.54", "film's_atoms_within_4_Å_of_that_centre": "O -2.38 -1.68 -0.53; O 2.43 1.25 1.30; O 2.45 1.75 -1.28; O -2.37 0.46 -2.23; Si -2.49 -1.16 -2.07; Si 3.27 1.09 -0.07; O -2.33 2.08 1.73; H -2.82 2.07 0.89; Si -2.02 -2.98 0.37; O -0.53 -3.58 0.07; O 3.60 -0.45 -0.41; O -0.89 2.62 -2.51; O -1.40 -1.96 -2.91; O -0.45 3.81 -0.26; O -2.11 -2.64 1.95; O 0.87 1.88 3.30; Si 2.00 2.44 2.31; Si -2.40 2.05 -2.38"}}}, "run_times": ["r²SCAN+rVV10 relaxation and vibrations of the free gas, in VASP (2 atoms): 328 s on 16 vCPUs (AMD EPYC).", "single points in r²SCAN+rVV10, then rev-vdW-DF2, then r²SCAN, then PBE0-D3(BJ), in VASP, 17 runs (2 to 119 atoms): 321 to 2,274 s each on 16 vCPUs (AMD EPYC, Intel Xeon).", "r²SCAN+rVV10 relaxation of the film alone, in VASP, 11 runs (117 atoms): 204 to 4,311 s each on 16 vCPUs (AMD EPYC, Intel Xeon).", "the search for sites and paths with the learned potential PET-MAD-S 1.6, 5 runs (119 atoms): 5,733 to 10,831 s each on 16 vCPUs (AMD EPYC).", "r²SCAN+rVV10 relaxation of the gas at a site, in VASP, 16 runs (119 atoms): 136 to 526 s each on 16 vCPUs (AMD EPYC, Intel Xeon).", "r²SCAN+rVV10 search for the saddle at a top, in VASP, 31 runs (119 atoms): 316 to 2,640 s each on 16 vCPUs (AMD EPYC, Intel Xeon).", "r²SCAN+rVV10 relaxations from both sides of the highest top, in VASP, 5 runs (119 atoms): 1,010 to 4,053 s each on 16 vCPUs (AMD EPYC, Intel Xeon).", "single points in r²SCAN+rVV10, in VASP, 10 runs (117 atoms): 223 to 490 s each on 16 vCPUs (AMD EPYC, Intel Xeon).", "r²SCAN+rVV10 vibrations of the gas in the held film, in VASP, 10 runs (119 atoms): 733 to 1,471 s each on 16 vCPUs (AMD EPYC, Intel Xeon)."]}